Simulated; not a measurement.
{"formula": "CsK2MnCl5", "space_group": "I4/mcm", "property": "relaxed structure and formation energy", "method": {"name": "r²SCAN+U+rVV10 (U = 1.7 eV on Mn)", "program": "dft", "known_error": "On oxides and halides with a U in our tests, it missed measured formation enthalpies by 0.03 eV per atom and volumes by 2% on average. Its competing phases and elements may have used any of our builds. Put on one zero, their energies agreed within 0.13 meV per atom in nine of ten, but about one magnetic run in fifty ended in another state."}, "notes": ["A learned potential took the relaxation's first steps, and DFT finished it. No distortion of lower symmetry was looked for, except any that an order of spins or orbitals brings, so the crystal may be unstable against one.", "The hull is built from a list of measured and predicted phases of these elements, in the same method. Most of those were relaxed by a learned potential and then loosely by DFT, which in a few left the potential's cell as it was.", "The energies of the metals with a U, and of O₂, F₂ and Cl₂, each have a shift that is fitted to measured formation enthalpies.", "A label such as Cl1 counts that element's sites, in the structure's order.", "The formation energy is relative to bcc Cs, bcc K, Mn's fitted energy and Cl₂'s fitted energy.", "Our list of phases has no other structure of this formula, so none was compared.", "In our tests on five chlorides and bromides, the gap in r²SCAN with a U was up to 1.5 eV too narrow.", "r²SCAN+U+rVV10 can choose the wrong magnetic order, or give one to a crystal that really has none."], "structure": {"cell": {"a": 8.549, "c": 14.299}, "sites": [["Cs", "4a", 0, 0, 0.25], ["K", "8h", 0.1618, 0.6618, 0], ["Mn", "4b", 0, 0.5, 0.25], ["Cl", "4c", 0, 0, 0], ["Cl", "16l", 0.1483, 0.6483, 0.3564]], "relaxed_in": "r²SCAN+U+rVV10 (U = 1.7 eV on Mn)", "before_relaxation": {"source": "a calculated one from the Alexandria database", "space_group": "I4/mcm", "cell": {"a": 8.864, "c": 14.532}, "sites": [["Cs", "4a", 0, 0, 0.25], ["K", "8h", 0.168, 0.668, 0], ["Mn", "4b", 0, 0.5, 0.25], ["Cl", "4c", 0, 0, 0], ["Cl", "16l", 0.143, 0.643, 0.3539]]}}, "values": {"formation_energy_eV_per_atom": -2.067, "energy_above_hull_meV_per_atom": 26, "band_gap_eV": 4.77, "gap_is_direct": false, "least_direct_gap_eV": 4.79, "density_g_per_cm3": 2.82, "volume_Å3_per_atom": 29.03, "magnetic_order": "antiferromagnetic", "kind_of_order_is_decided_in_this_method": true, "net_moment_μB_per_formula_unit": 0.0, "dimensions_of_bonding": 3, "is_polar": false, "nearest_neighbours_Å": {"Mn–Cl": 2.35, "K–Cl": 3.08, "Cs–Cl": 3.57}, "neighbours": {"Cs": "10 Cl (2 at 3.57 and 8 at 3.60 Å)", "K": "8 Cl (2 at 3.08, 2 at 3.20 and 4 at 3.36 Å)", "Mn": "4 Cl at 2.35 Å [MnCl₄ tetrahedron, angles 99 to 115°]", "Cl1": "4 K at 3.20 Å and 2 Cs at 3.57 Å", "Cl2": "1 Mn at 2.35 Å, 3 K (1 at 3.08 and 2 at 3.36 Å) and 2 Cs at 3.60 Å"}, "shortest_distances_of_other_pairs_Å": {"K–K": 3.91}, "lowest_mixture_of_other_formulas": [{"formula": "CsMnCl3", "space_group": "R-3m", "share_of_atoms": 0.556, "formation_energy_eV_per_atom": -1.982, "structure_is_from": "the Materials Project"}, {"formula": "KCl", "space_group": "Fm-3m", "share_of_atoms": 0.444, "formation_energy_eV_per_atom": -2.232, "structure_is_from": "the Materials Project"}], "energy_above_that_mixture_meV_per_atom": 26}, "notes_on_the_results": {"notes": ["The lowest orders that were compared lie within 1 meV per magnetic atom of each other, so in this method the crystal would order only below about 10 K, if at all, unless other pairs of spins couple more strongly.", "Occupations of the d shells' natural orbitals, out of 1 for each spin, with U = 1.7 eV on Mn: Mn, majority 1.00 × 2, 0.99 × 3 and minority 0.09 × 2, 0.06, 0.04 × 2.", "The band gap is indirect, from the zone-boundary point k = (0, 0, 1) to Γ. The least direct gap lies at the zone-boundary point k = (0, 0, 1). Here k is in the reciprocal axes of the conventional cell."]}, "run_times": {"relaxation_and_ground_state": ["The learned potential PET-OMat, first guess at the structure, which DFT may not use (18 atoms): 6 s on 4 vCPUs (AMD EPYC).", "r²SCAN+U+rVV10 single point, 4 runs (18 atoms, spin-polarised): from 17 s (16 k-points, light settings) to 28 s (16 k-points) on 4 vCPUs (Intel Xeon), summing to 84 s.", "r²SCAN+U+rVV10 single point, 7 runs (spin-polarised): from 10 s (36 atoms, 8 k-points, light settings) to 18 s (18 atoms, 75 k-points) on 16 vCPUs (Intel Xeon), summing to 94 s.", "r²SCAN+U+rVV10 relaxation (18 atoms, 16 k-points, spin-polarised, 5 steps): 18 s on 16 vCPUs (Intel Xeon).", "r²SCAN+U+rVV10 single point with band energies, 3 runs (18 atoms, 75 k-points, spin-polarised): from 25 s (bands at 14 k-points) to 36 s (bands at 37 k-points) on 16 vCPUs (Intel Xeon), summing to 89 s.", "Together these used 60 vCPU-minutes."]}}